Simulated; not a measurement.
{"film": "amorphous In–Ga–Zn oxide (In:Ga:Zn = 3:1:2)", "defect": "one added H", "method": "Plane-wave PAW DFT in VASP 6.6.1, with the potentials In_d, Ga_d_GW, Zn, O and H, at 450 eV, in a periodic amorphous cell of about 72 metal atoms, made self-consistent at the one k-point (¼, ¼, ¼). Each run begins with a rough one in PBEsol, which in a charged cell gives a BRMIX warning, as it starts from neutral atoms. Every run is a single point at a structure that r²SCAN relaxed in our DFT code, in a cell that a learned potential had quenched. A defect's structure is a minimum from a search about one site. It needn't be the lowest there, nor its charge the stable one. The cell has one defect for about 100 O, and a uniform background cancels any charge. Its O are matched to the perfect film's by the least movement, which also names any vacant site, and a distance from the defect is from the nearest of that site and its H. r²SCAN and LAK are meta-GGAs, and HSE06 is a screened hybrid. A shift is a core electron's binding energy, as XPS sees it, less its element's mean in the perfect cell. An initial-state shift has no hole, and is that of the depth of r²SCAN's 1s level, for the metals too. A shift with the hole comes from the cost in total energy of taking an electron from one atom's O 1s, In 3d, Ga 2p or Zn 2p shell and out of the cell, while the valence electrons relax, without spin, and the atoms and the other core electrons are held. That cost less the 1s level's depth is set against its mean over eight O, or two atoms of that metal, drawn at random from the perfect cell, and the difference is added to the initial-state shift. A defect's cell is aligned with the perfect one on the levels of the half of the atoms that lie furthest from the defect. The atoms described are any hydroxyl's O, the nearest metal to any H on metal and, where electrons are trapped, the nearby metal or pair of metals whose spheres gain most s electrons in r²SCAN. Beside an H, those must also match the metals that hold the electrons in our DFT code. If that leaves no O or no metal, the most changed one is added, which is that within 4 Å whose 1s level the defect moves most, up or down. In, Ga and Zn count as bonded to O within 2.65, 2.35 and 2.5 Å, and to H within 2.45, 2.2 and 2.25, and H to O within 1.3.", "film's_making": "The film is modelled by 7 cubic, periodic and stoichiometric cells of 168 atoms, with no surface and no hydrogen of their own. A learned potential cooled each from a melt, at 10 K/ps from 1,900 to 700 K, at no pressure. 1 more of this film's cells was dropped for beginning to crystallise. r²SCAN relaxed the cells to zero pressure, though a cube keeps a shear stress of about 1 GPa, and aged them: it put a vacancy (neutral, and +2) or a proton at each O, or a hydride beside each metal atom, relaxed, undid that and relaxed again, and kept any form that was over 0.04 eV lower with no O–O or metal–metal bond. A wider search can still find lower ones. A sputtered or ALD film isn't made so, and its structure may differ.", "known_errors": "An initial-state shift can have the wrong sign beside a defect: in our first 450 or so defects, r²SCAN's hole added 0.4 to 1.0 eV at a hydroxyl, and took 0.3 to 1.0 eV from a metal with trapped electrons, 0.2 ± 0.1 from a hydride's metal and 0.1 ± 0.2 from an O beside a vacancy. Beside a charged defect that was alone, with no free carriers, the shifts would be roughly 0.2 eV higher for each positive charge and lower for each negative one, which can be 100% of them, and that isn't added. The few drawn atoms leave the zero of the shifts with a hole unsure by about 0.04 eV, or 8% of a shift of 0.5 eV. In five defects' cells, a cutoff of 600 eV or four k-points moved r²SCAN's shifts by at most 0.01 eV, or 2% of their mean size. Between gases, such shifts were within about 5% of those of PySCF with all electrons, though each metal had only two or three gases. No larger cell was tried, and no second code has repeated a film.", "lab_check": "Against hydroxyls' measured O 1s shifts in eight crystalline hydroxides and oxyhydroxides, r²SCAN's were 14% (0.16 eV) off on average, mostly too small, which passes our bar of 25%. LAK's and HSE06's were 12% off. In amorphous InGaZnO₄, ZnGa₂O₄ and ZnAl₂O₄, seven separations of O 1s from a metal's line, less the same in that metal's own oxide, were 92% (0.23 eV) off in r²SCAN, which misses that bar, though the sources themselves scatter by 0.1 to 0.3 eV. The shifts of metal–metal bonds in GaSe and InSe had the right sign and were 33% too small, but are too few for a test. No shift at a vacancy or a hydride was checked.", "series": "XPS shifts: added H atoms in amorphous In–Ga–Zn oxide (In:Ga:Zn = 3:1:2)", "cell": {"name": "cell 7, site 147", "atoms_with_no_defect": "In36 Ga12 Zn24 O96", "side_Å": 12.89, "film's_density_g/cm³": 6.19}, "charge": "−1", "hydrogen_is": "H on metal", "atoms_within_4_Å_of_the_defect_or_described_below,_by_their_numbers_in_this_cell,_xyz_in_Å": "H 168: 0.00 0.00 0.00; In 26: -0.82 -1.15 1.26; In 23: -1.48 0.86 -0.94; Zn 52: 1.88 -1.30 -0.19; O 105: 2.07 0.33 -1.31; O 149: -0.32 0.63 2.40; O 111: -0.77 -0.92 -2.31; O 154: 0.32 -2.59 0.17; O 147: -2.58 -0.78 -0.22; O 114: -0.80 2.59 0.20; Zn 60: 1.14 2.37 -0.87; O 78: -0.13 1.84 -2.35; O 158: 2.68 -0.62 1.57; In 4: 0.91 0.06 -3.06; Zn 65: -0.38 -2.82 -1.68; O 141: 2.09 2.57 0.82; In 28: 0.43 2.95 1.97; O 97: 0.39 -2.09 2.90; In 34: 1.29 -0.24 3.45; O 136: -3.19 1.02 1.96; O 115: -2.37 -2.31 2.09; Zn 57: 3.43 1.35 1.43", "about_this_form": ["This form came from a search for H on metal, which usually isn't the lowest at this charge: in r²SCAN a hydroxyl beside a metal–metal bond is often lower."], "atoms": [{"line": "O 1s of atom 147", "is": "the most changed O within 4 Å", "neighbours_(and_how_many_O_each_metal_has)": "Ga at 1.89 Å (4 O), In at 2.10 Å (5 O), In at 2.18 Å (6 O), In at 2.33 Å (5 O)", "from_the_defect_Å": 2.7, "in_the_perfect_film": "Ga at 1.95 Å (4 O), In at 2.08 Å (5 O), In at 2.19 Å (5 O), In at 2.27 Å (6 O)", "moved_from_there_Å": 0.16, "initial-state_shift_in_r²SCAN_eV": 0.15, "of_which_the_change_from_the_perfect_film_eV": -0.55, "shift_with_the_hole_eV": {"r²SCAN": 0.21, "LAK": 0.22, "HSE06": 0.22}}, {"line": "In 3d of atom 26", "is": "the nearest metal to an H on metal", "neighbours": "O at 2.10, 2.14, 2.17, 2.25 and 2.33 Å; H at 1.90 Å; nearest metal In at 3.05 Å", "from_the_defect_Å": 1.9, "in_the_perfect_film": "O at 2.08, 2.08, 2.09, 2.19 and 2.22 Å; nearest metal In at 3.11 Å", "moved_from_there_Å": 0.2, "initial-state_shift_in_r²SCAN_eV": 0.13, "of_which_the_change_from_the_perfect_film_eV": -0.12, "shift_with_the_hole_eV": {"r²SCAN": -0.03, "LAK": -0.02, "HSE06": -0.04}}], "other_atoms_within_4_Å": {"columns": "the atom (and its neighbours), its distance from the defect in Å, its initial-state shift in r²SCAN, and the change in that from the perfect film, in eV", "rows": ["In 23 (5 O and 1 H, was 5 O) 1.95 -0.01 -0.41", "Zn 52 (4 O) 2.29 0.17 -0.04", "O 105 (InGaZn2) 2.47 0.26 -0.19", "O 149 (In3Zn, was In2Zn) 2.50 -0.37 -0.41", "O 111 (In2Zn2) 2.61 -0.01 -0.34", "O 154 (In2Zn2) 2.61 0.12 -0.40", "O 114 (In3Zn) 2.72 -0.47 -0.27", "Zn 60 (5 O) 2.77 -0.16 -0.01", "O 78 (In3Zn) 2.99 -0.19 -0.04", "O 158 (InGaZn2) 3.17 0.29 -0.07", "In 4 (5 O) 3.19 -0.04 -0.10", "Zn 65 (4 O) 3.31 -0.23 -0.16", "O 141 (InZn2) 3.41 -0.39 -0.08", "In 28 (6 O, was 5 O) 3.57 0.14 -0.07", "O 97 (In4) 3.60 0.09 -0.14", "In 34 (6 O) 3.69 -0.20 -0.09", "O 136 (InGaZn) 3.88 -0.32 -0.04", "O 115 (In4) 3.91 -0.19 -0.12", "Zn 57 (4 O) 3.95 -0.28 -0.01"]}, "initial-state_shifts_in_r²SCAN_of_the_cell's_96_O": {"mean_change_from_the_perfect_film_of_the_12_within_4_Å_eV": -0.22, "greatest_eV": {"here": 0.96, "at_the_same_sites_in_the_perfect_film": 0.93}, "number_over_+0.8_eV": {"here": 2, "at_the_same_sites_in_the_perfect_film": 1}}, "rough_addition_to_the_shifts_beside_the_defect_if_it_were_alone,_with_no_background_or_free_carriers,_as_a_point_charge_in_the_film's_calculated_static_permittivity_eV": -0.19, "mean_seconds_for_one_hole_on_16_vCPUs,_with_the_last_two_starting_from_r²SCAN's_orbitals": {"the start in PBEsol": 202, "r²SCAN": 314, "LAK": 484, "HSE06": 2524}, "run_times": ["r²SCAN ground state, with core levels and field gradients, in VASP, 2 runs (168 to 169 atoms): 721 to 902 s each on 16 vCPUs (AMD EPYC, Intel Xeon).", "single points with a core hole in r²SCAN, then LAK, then HSE06, in VASP, 2 runs (169 atoms): 3,175 to 3,876 s each on 16 vCPUs (AMD EPYC).", "LAK ground state, with core levels and field gradients, in VASP (169 atoms): 689 s on 16 vCPUs (AMD EPYC).", "HSE06 ground state, with core levels and field gradients, in VASP (169 atoms): 3,216 s on 16 vCPUs (AMD EPYC)."]}